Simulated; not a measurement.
{"formula": "Li2PbNiO4", "space_group": "Imma", "property": "band gap", "method": {"name": "HSE06, without phonons or spin–orbit coupling, but for the values that name the coupling", "program": "dft", "known_error": "In our tests on 44 magnetic insulators of 3d metals, HSE06 missed the measured gap, mostly an edge of absorption, by 0.7 eV on average, and was usually too wide."}, "notes": ["Whether the gap is direct is judged in the zone of the magnetic cell, which is twice as large as the crystal's primitive cell and folds its bands.", "That is with the moments along c, and is only an estimate, since a magnet's band edges may be other states in the two methods.", "The remaining notes are on the crystal's structure and ground state.", "r²SCAN+U can choose the wrong magnetic order, or give one to a crystal that really has none."], "structure": {"cell": {"a": 6.148, "b": 6.377, "c": 8.517}, "sites": [["Li", "4a", 0, 0, 0], ["Li", "4c", 0.25, 0.25, 0.25], ["Pb", "4b", 0, 0, 0.5], ["Ni", "4d", 0.25, 0.25, 0.75], ["O", "8h", 0, 0.0202, 0.748], ["O", "8i", 0.2507, 0.25, 0.9989]], "relaxed_in": "r²SCAN+U (U = 2.4 eV on Ni)", "starting_structure": "a calculated one from the Alexandria database"}, "values": {"band_gap_eV": 2.31, "gap_type": "direct", "least_direct_gap_eV": 2.31, "band_gap_with_spin_orbit_eV": 2.33, "sizes_of_the_largest_moments_within_atomic_spheres_μB": {"Ni": 1.71}}, "ground_state": {"method": "r²SCAN+U", "program": "dft", "energy_above_hull_meV_per_atom": 20, "band_gap_eV": 1.37, "band_gap_with_spin_orbit_eV": 1.39, "magnetic_order": "antiferromagnetic"}, "notes_on_the_results": {"notes": ["The gap with spin–orbit coupling is HSE06's, plus the 0.02 eV that the coupling adds to the gap in r²SCAN+U on this structure."]}, "run_times": {"this_property": ["HSE06 single point with band energies (32 atoms, 24 k-points, bands at 3 k-points, spin-polarised): 61 s on 16 vCPUs (Intel Xeon)."]}}